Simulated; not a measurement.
{"formula": "Ac2N2Te", "space_group": "C2/c", "property": "effective masses", "method": {"name": "r²SCAN without spin–orbit coupling or phonons, as the bare bands' conductivity masses, averaged over each edge's carriers at 300 K", "program": "The DFT code and BoltzTraP2 26.3.1", "known_error": "In our tests against HSE06 with spin–orbit coupling, r²SCAN's mean masses were 8% off for the electrons of 12 semiconductors and 13% off for the holes of nine, which were mostly too light."}, "notes": ["A carrier's mass is the harmonic mean over directions.", "The distance to the next band is the least at one k-point, among the states within 0.1 eV of the edge.", "Coordinates of k are in the reciprocal axes of the conventional cell."], "caution": "The crystal's structure or ground state is in some doubt; see the notes after the results.", "values": {"electron_mass_mₑ": 0.44, "electron_masses_by_direction_mₑ": {"at 4° from c": 0.32, "along b": 0.44, "at 4° from the normal to the bc plane": 0.72}, "electron_density_of_states_mass_mₑ": 0.45, "effective_density_of_conduction_states_at_300_K_per_cm3": 7.5e+18, "conduction_bottom_at": "zone-boundary point k = (1, 0, 0)", "distance_to_the_next_conduction_band_eV": 0.96, "hole_mass_mₑ": 0.79, "hole_masses_by_direction_mₑ": {"along b": 0.34, "at 11° from [10−1]": 1.3, "at 29° from [101]": 7.3}, "hole_density_of_states_mass_mₑ": 2.7, "effective_density_of_valence_states_at_300_K_per_cm3": 1.1e+20, "valence_top_at": "near k = (1, 0.44, 0)", "distance_to_the_next_valence_band_eV": 0.11}, "structure": {"cell": {"a": 15.382, "b": 4.5, "c": 7.091, "beta": 100.01}, "sites": [["Ac", "8f", 0.1537, 0.2186, 0.1521], ["N", "8f", 0.2256, 0.369, 0.5294], ["Te", "4e", 0, 0.7216, 0.25]], "relaxed_in": "r²SCAN", "starting_structure": "a calculated one from the Open Quantum Materials Database"}, "ground_state": {"method": "r²SCAN", "program": "dft", "energy_above_hull_meV_per_atom": 42, "magnetic_order": "none"}, "notes_on_the_results": {"notes": ["The remaining notes are on the crystal's structure and ground state.", "Without spin–orbit coupling, a narrow gap in r²SCAN of a compound of Sb, Te, Hg or Tl can be too wide as well as too narrow."]}, "run_times": {"this_property": ["r²SCAN single point with band energies, 6 runs (10 atoms, 120 k-points): from 17 s (bands at 64 k-points) to 39 s (bands at 320 k-points) on 16 vCPUs (Intel Xeon), summing to 2.9 min.", "r²SCAN single point with band energies (10 atoms, 120 k-points, bands at 1 k-point): 60 s on 4 vCPUs (Intel Xeon).", "BoltzTraP2, band interpolation and Boltzmann transport (10 atoms, 3 bands, 651 irreducible k-points): 39 s on 4 vCPUs (AMD EPYC).", "Together these used 53 vCPU-minutes."]}}